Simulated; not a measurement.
{"formula": "Zn5In", "space_group": "P4/mmm", "property": "Bader charges", "method": {"name": "r²SCAN, with Bader's analysis of the density", "program": "our DFT code", "known_error": "In our tests on over 100 crystals, our DFT code's and VASP's mean charges of an element differed by 0.01 e in the median, and by about 0.3 e at most, in perchlorates, where our DFT code's match a calculation with all the electrons."}, "notes": ["A Bader charge is not an oxidation state: in a salt it's usually smaller, and in an alloy it also counts how the atoms share the space.", "Our own script averages the atoms' charges, and gives any maximum of the density on a bond between two like atoms of a non-metal or metalloid to those atoms.", "Electrons between the atoms, as in an electride, count as an atom's unless the density has a maximum there."], "structure": {"cell": {"a": 2.884, "c": 11.78}, "sites": [["Zn", "1a", 0, 0, 0], ["Zn", "2g", 0, 0, 0.2989], ["Zn", "2h", 0.5, 0.5, 0.151], ["In", "1d", 0.5, 0.5, 0.5]], "relaxed_in": "r²SCAN", "starting_structure": "a calculated one from the Alexandria database"}, "values": {"mean_charges_e": {"Zn": -0.01, "In": 0.04}, "mean_basin_volumes_Å3": {"Zn": 15.3, "In": 21.4}}, "ground_state": {"method": "r²SCAN", "program": "our DFT code", "energy_above_hull_meV_per_atom": 95, "magnetic_order": "none"}, "run_times": {"this_property": ["Our DFT code, r²SCAN single point with Bader charges (6 atoms, 864 k-points): 21 s on 4 vCPUs (Intel Xeon)."]}}